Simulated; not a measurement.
{"formula": "PbMo3O6(PO4)2", "space_group": "P2_1/m", "property": "Bader charges", "method": {"name": "r²SCAN+U (U = 2.7 eV on Mo), with Bader's analysis of the density", "program": "our DFT code", "known_error": "In our tests on over 100 crystals, our DFT code's and VASP's mean charges of an element differed by 0.01 e in the median, and by about 0.3 e at most, in perchlorates, where our DFT code's match a calculation with all the electrons."}, "notes": ["Sites are numbered by element in the order of the structure's list, and are given only where an element's atoms differ by 0.05 e or more.", "A Bader charge is not an oxidation state: in a salt it's usually smaller, and in an alloy it also counts how the atoms share the space.", "Our own script averages the atoms' charges, and gives any maximum of the density on a bond between two like atoms of a non-metal or metalloid to those atoms.", "The values leave out spin–orbit coupling.", "The remaining notes are on the crystal's structure and ground state.", "The gap in r²SCAN+U may be too narrow, but a U on Mo or W can also open a gap in a crystal that is really a metal.", "r²SCAN+U can choose the wrong magnetic order, or give one to a crystal that really has none.", "A U can give moments to a compound with one d electron that really has none, as it does the metal SrVO₃, and VO₂, whose ions really pair."], "caution": "The crystal's structure or ground state is in some doubt; see the notes after the results.", "structure": {"cell": {"a": 8.408, "b": 6.447, "c": 10.673, "beta": 112.71}, "sites": [["Pb", "2e", -0.0002, 0.25, 0.2376], ["Mo", "2e", 0.3367, 0.25, 0.8765], ["Mo", "2e", 0.7452, 0.25, 0.512], ["Mo", "2e", 0.7596, 0.25, 0.8324], ["P", "2e", 0.3453, 0.25, 0.5629], ["P", "2e", 0.3781, 0.25, 0.1993], ["O", "2e", 0.2746, 0.25, 0.6749], ["O", "2e", 0.4384, 0.25, 0.0808], ["O", "2e", 0.533, 0.25, 0.3329], ["O", "2e", 0.5426, 0.25, 0.6193], ["O", "2e", 0.5583, 0.25, 0.8856], ["O", "2e", 0.8693, 0.25, 0.7033], ["O", "2e", 0.8943, 0.25, 0.4427], ["O", "2e", 0.9266, 0.25, 0.9853], ["O", "4f", 0.219, 0.0255, 0.8644], ["O", "4f", 0.2595, 0.0635, 0.1904], ["O", "4f", 0.2717, 0.062, 0.4695]], "relaxed_in": "r²SCAN+U (U = 2.7 eV on Mo)", "starting_structure": "a calculated one from the Materials Project"}, "values": {"mean_charges_e": {"Pb": 1.61, "Mo": 2.75, "P": 3.9, "O": -1.26}, "charges_of_unlike_sites_e": {"Mo1": 2.88, "Mo2": 2.68, "Mo3": 2.68, "O1": -1.47, "O2": -1.46, "O3": -1.5, "O4": -1.53, "O5": -1.09, "O6": -1.08, "O7": -0.86, "O8": -0.88, "O9": -0.94, "O10": -1.47, "O11": -1.47}, "mean_basin_volumes_Å3": {"Pb": 21.4, "Mo": 9.9, "P": 2.7, "O": 15.0}}, "ground_state": {"method": "r²SCAN+U", "program": "our DFT code", "energy_above_hull_meV_per_atom": 5, "magnetic_order": "ferrimagnetic"}, "notes_on_the_results": {"notes": ["The remaining notes are on the crystal's structure and ground state.", "Its opposed Mo moments are equal, as in an antiferromagnet, and it counts as ferrimagnetic only because no symmetry relates their sites.", "A U works against bonds between atoms of Mo or W, and favours moments in their place. In this crystal, atoms of Mo or W have moments, and their polyhedra share edges or faces. Not all such neighbours really bond. But if these do, their moments, their couplings and the gap may be false, and a form with shorter bonds may be more stable. An oxide may also seem much more stable than it is: of 36 with such moments, the U lowered the energy above the hull in 28, and by over 100 meV per atom in 11."]}, "run_times": {"this_property": ["Our DFT code, r²SCAN+U single point with Bader charges (40 atoms, 72 k-points, spin-polarised): 70 s on 16 vCPUs (AMD EPYC)."]}}